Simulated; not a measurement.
{"formula": "Cu2InGaS4", "space_group": "I-4", "property": "electronic permittivity and Born charges", "method": {"name": "HSE06 perturbation theory, with the ions held, on the structure from r²SCAN", "program": "dft", "known_error": "In our tests of HSE06 on 19 crystals without moments, the electronic permittivity was typically 2% from the measured one, and at worst 35% too low."}, "notes": ["The structure's stability wasn't tested in HSE06.", "The remaining notes are on the crystal's structure and ground state.", "r²SCAN puts Cu's and Ag's filled d levels too high, so such a compound's gap is typically 0.6 to 1.1 eV too narrow, and can close."], "caution": "Some of these results are doubtful; see the notes after them.", "values": {"electronic_permittivity": null, "refractive_index": null, "principal_refractive_indices": null, "birefringence": null, "reflectance_below_the_gap": null, "electronic_polarisability_Å3_per_formula_unit": null, "electronic_permittivity_tensor": null, "born_charges_e": null}, "structure": {"cell": {"a": 5.416, "c": 10.839}, "sites": [["Cu", "2a", 0, 0, 0], ["Cu", "2c", 0, 0.5, 0.25], ["In", "2b", 0, 0, 0.5], ["Ga", "2d", 0, 0.5, 0.75], ["S", "8g", 0.2342, 0.2363, 0.8685]], "relaxed_in": "r²SCAN", "starting_structure": "a calculated one from the Open Quantum Materials Database"}, "ground_state": {"method": "r²SCAN", "program": "dft", "energy_above_hull_meV_per_atom": 4, "magnetic_order": "none"}, "notes_on_the_results": {"notes": ["The numbers that follow are only as calculated, and are too unsure to count as results. The response to a field didn't converge with the k-points of our usual mesh, and no finer one was run.", "Electronic permittivity ε∞, with the ions held: 6.41 in the plane of a and b and 6.37 along c, with a mean of 6.40. Well below the gap and above the vibrations, the mean gives a refractive index of 2.530, and the birefringence is 0.009, with the lower index for a field along c.", "Born charges in e, as means over directions: Cu1 +0.77, Cu2 +0.79, In +2.94, Ga +2.73, S −1.81 (principal values −2.55, −1.63 and −1.25).", "Where the gap without exact exchange is narrow or closed, as it is here, HSE06's electronic permittivity can be far off."]}, "run_times": {"this_property": ["HSE06 single point (8 atoms, 4×4×4 k-mesh): 31 s on 16 vCPUs (AMD EPYC).", "HSE06 DFPT permittivity and Born charges with their ground state (8 atoms, 4×4×4 k-mesh): 20 min on 16 vCPUs (Intel Xeon).", "Together these used 5.4 vCPU-hours."]}}